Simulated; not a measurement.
{"formula": "Ca2Fe3Al9", "space_group": "C2/c", "property": "relaxed structure and formation energy", "method": {"name": "r²SCAN", "program": "dft", "known_error": "On magnetic metals in our tests, it missed measured formation enthalpies by 0.08 eV per atom and volumes by 2% on average. Its competing phases and elements may have used any of our builds. Put on one zero, their energies agreed within 0.13 meV per atom in nine of ten, but about one magnetic run in fifty ended in another state."}, "notes": ["A learned potential took the relaxation's first steps, and DFT finished it. No distortion of lower symmetry was looked for, except any that an order of spins or orbitals brings, so the crystal may be unstable against one.", "The hull is built from a list of measured and predicted phases of these elements, in the same method. Most of those were relaxed by a learned potential and then loosely by DFT, which in a few left the potential's cell as it was.", "In our tests the cohesive energies of 22 transition metals missed by 0.4 eV per atom on average, and a compound carries its elements' errors in proportion.", "The states at the Fermi level are averaged over about 0.1 eV.", "A label such as Fe1 counts that element's sites, in the structure's order.", "The formation energy is relative to fcc Ca, ferromagnetic bcc Fe and fcc Al.", "Our list of phases has no other structure of this formula, so none was compared.", "r²SCAN puts the magnetic metals Cr, Fe and Co too low in energy beside many of their compounds, so one that has been made can seem unstable, most of all where that element is among its competing phases. In our tests, the formation energies of CoSb, Co₂P, Zr₂Co, HfCo₂, FeGe, FeSi and Cr₃Si lay about 0.1 to 0.2 eV per atom above measured ones, but those of Pt's alloys with Cr or Fe (CrPt₃, FePt, FePt₃ and Fe₃Pt) lay about as far below.", "r²SCAN can give a metal moments that are too large, or that the real one lacks, and can choose the wrong order."], "structure": {"cell": {"a": 13.032, "b": 7.461, "c": 10.588, "beta": 114.17}, "sites": [["Ca", "8f", 0.1693, 0.082, 0.2496], ["Fe", "4c", 0.25, 0.25, 0], ["Fe", "8f", 0.0854, 0.2427, 0.5018], ["Al", "4e", 0, 0.3683, 0.25], ["Al", "8f", 0.0622, 0.0893, 0.933], ["Al", "8f", 0.0969, 0.4176, 0.0482], ["Al", "8f", 0.1043, 0.3148, 0.7494], ["Al", "8f", 0.2241, 0.4205, 0.4354]], "relaxed_in": "r²SCAN", "before_relaxation": {"source": "a calculated one from the Alexandria database", "space_group": "C2/c", "cell": {"a": 12.933, "b": 7.388, "c": 10.576, "beta": 114.07}, "sites": [["Ca", "8f", 0.1696, 0.0827, 0.2492], ["Fe", "4c", 0.25, 0.25, 0], ["Fe", "8f", 0.0858, 0.2429, 0.5011], ["Al", "4e", 0, 0.3633, 0.25], ["Al", "8f", 0.0615, 0.085, 0.9348], ["Al", "8f", 0.096, 0.4171, 0.0436], ["Al", "8f", 0.1053, 0.3123, 0.7472], ["Al", "8f", 0.2264, 0.4171, 0.438]]}}, "values": {"formation_energy_eV_per_atom": -0.214, "energy_above_hull_meV_per_atom": 97, "cohesive_energy_eV_per_atom": 3.82, "band_gap_eV": 0.0, "states_at_fermi_level_per_eV_per_atom": 0.48, "unenhanced_sommerfeld_coefficient_mJ_per_K2_per_mol_of_atoms": 1.13, "density_g_per_cm3": 3.47, "volume_Å3_per_atom": 16.77, "magnetic_order": "ferrimagnetic", "kind_of_order_is_decided_in_this_method": true, "net_moment_μB_per_formula_unit": 1.97, "dimensions_of_bonding": 3, "is_polar": false, "nearest_neighbours_Å": {"Fe–Al": 2.54, "Ca–Al": 3.04}, "neighbours": {"Ca": "11 Al at 3.04 to 3.17 Å and 6 Fe at 3.41 to 3.51 Å", "Fe1": "8 Al at 2.54 to 2.60 Å", "Fe2": "8 Al at 2.56 to 2.61 Å and 4 Ca at 3.41 to 3.51 Å", "Al1 and Al4": "2 Fe at 2.59 to 2.61 Å, 6 Al at 2.72 to 2.92 Å and 2 Ca at 3.05 to 3.08 Å", "Al2 and Al5": "3 Fe at 2.54 to 2.59 Å, 5 Al at 2.69 to 2.88 Å and 3 Ca at 3.04 to 3.11 Å", "Al3": "3 Fe (2 at 2.57 and 1 at 2.58 Å), 5 Al at 2.61 to 2.92 Å and 2 Ca at 3.17 Å"}, "lowest_mixture_of_other_formulas": [{"formula": "CaFe4Al8", "space_group": "I4/mmm", "share_of_atoms": 0.65, "formation_energy_eV_per_atom": -0.301, "structure_is_from": "the Materials Project"}, {"formula": "CaAl2", "space_group": "Fd-3m", "share_of_atoms": 0.257, "formation_energy_eV_per_atom": -0.363, "structure_is_from": "the Materials Project"}, {"formula": "CaFe2Al10", "space_group": "Cmcm", "share_of_atoms": 0.093, "formation_energy_eV_per_atom": -0.234, "structure_is_from": "Alexandria"}], "energy_above_that_mixture_meV_per_atom": 97}, "run_times": {"relaxation_and_ground_state": ["The learned potential PET-OMat, first guess at the structure, which DFT may not use (28 atoms): 10 s on 4 vCPUs (AMD EPYC).", "r²SCAN single point (28 atoms, 18 k-points, spin-polarised): 81 s on 4 vCPUs (Intel Xeon).", "r²SCAN single point, 29 runs: from 7 s (28 atoms, 72 k-points, light settings) to 4.1 min (28 atoms, 192 k-points, spin-polarised) on 16 vCPUs, summing to 25 min.", "r²SCAN relaxation, 3 runs (28 atoms, 100 k-points, spin-polarised): from 45 s (5 steps) to 3.2 min (6 steps) on 16 vCPUs (Intel Xeon), summing to 5.6 min.", "r²SCAN single point with band energies (28 atoms, 192 k-points, bands at 154 k-points, spin-polarised): 2.5 min on 16 vCPUs (Intel Xeon).", "Together these used 8.9 vCPU-hours."]}}